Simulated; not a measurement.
{"material": "amorphous Ta₆₆Ti₂₅La₉ oxide", "family": "optical oxide films and glasses", "design": {"base": "Ta", "second": "La", "second_percent": 9, "third": "Ti", "third_percent": 25, "fourth": null, "fourth_percent": 0}, "nominal_atomic_percent": {"La": 2.74, "O": 69.56, "Ta": 20.09, "Ti": 7.61}, "method": "One cell of this glass, which learned potentials quenched from the melt and DFT then relaxed. One cell's values scatter about the glass's. Springs kept the hot anions from pairing. So fast a quench leaves more disorder than a real glass has, and the composition may really crystallise or unmix. VASP then calculated the cells in r²SCAN+rVV10 at one k-point, without spin. A cell counts as relaxed if no force is over 0.15 eV/Å. A learned potential proposes how the ions follow a strain or a field, and directions in which it slides are pinned. That can leave one cell's modulus a fifth too high. The moduli are Voigt's averages, an upper bound. Neighbours are counted within 1.32 times the cation's usual distance to its three nearest anions, and their means are over the cations. The mean bond length averages each kind of bond's median. The formation energy is from the elements' crystals and molecules, whose runs had their own cutoff and k-meshes, with no correction. The electrons' responses are plain r²SCAN's. The spectrum is of independent electrons on a finer mesh, with the empty bands raised by HSE06's shift. Tauc's line is fitted where α is 30,000 to 200,000 per cm, and no gap is given where it ends well below the cells' lowest transitions. The index is at 633 nm, from ε∞ in a finite field, with that spectrum's dispersion.", "check_against_measurements": {"summary": "Against measurements on dense films and bulk glasses of oxides and oxynitrides, this method's mean error, and its root-mean-square error in a change, were: density 1% low and 5% (45 cases); Young's modulus 18% low and 21% (29 cases); index 1% high and 3% (34 cases); dielectric constant κ 3% low and 37% (76 cases); Tauc gap 13% low and 23% (31 cases, and 1 with no value). Over amorphous materials of all sorts, they were 1% high and 2% for 50 bond lengths, and 1% high and 13% for 53 coordination numbers. No formation energy or thermal conductivity was compared.", "properties": {"density": {"bar": "met", "least_change_taken_as_resolved": "12%"}, "Young's modulus": {"bar": "missed, with an error in a change of 21% (23% among films), against a bar of 11% and 64% for predicting no change", "least_change_taken_as_resolved": "26%"}, "refractive index": {"bar": "missed, with an error in a change of 4.1% among films, against a bar of 3.5% and 19% for predicting no change", "least_change_taken_as_resolved": "7%"}, "dielectric constant κ": {"bar": "missed, with an error in a change of 37% (45% among films), against a bar of 15% and 90% for predicting no change", "least_change_taken_as_resolved": "57%"}, "Tauc gap": {"bar": "missed, with an error in a change of 23%, against a bar of 9% and 39% for predicting no change", "least_change_taken_as_resolved": "26%"}, "mean bond length": {"bar": "missed, with an error in a change of 2.7% among films, against a bar of 2% and 22% for predicting no change", "least_change_taken_as_resolved": "4%"}, "mean coordination number": {"bar": "missed, with an error in a change of 13% (15% among films), against a bar of 10% and 69% for predicting no change", "least_change_taken_as_resolved": "17%"}}}, "atoms_in_the_cell": {"La": 3, "O": 71, "Ta": 21, "Ti": 7}, "density_g_per_cm3": 6.698, "youngs_modulus_gpa": 79.748, "mean_coordination": 5.742, "mean_bond_length_angstrom": 2.007, "formation_energy_ev_per_atom": -3.156, "static_dielectric_constant": 18.164, "refractive_index": 2.118, "tauc_gap_ev": 4.492, "bulk_modulus_gpa": 57.148, "shear_modulus_gpa": 31.461, "electronic_dielectric_constant": 4.302, "hse06_gap_between_levels_at_gamma_ev": 4.516, "failures": [], "structure_from_the_learned_potential": {"cubic_cell_side_angstrom": 11.287, "positions_angstrom": {"La": [[2.532, 1.827, 0.55], [9.514, 7.992, 10.161], [7.437, 8.445, 5.783]], "O": [[6.877, 4.006, 8.154], [8.443, 5.88, 9.873], [5.628, 5.831, 2.898], [8.873, 8.844, 7.661], [6.672, 11.111, 0.618], [9.874, 7.716, 1.329], [10.673, 9.98, 9.607], [6.897, 2.04, 3.771], [2.653, 0.073, 7.229], [9.663, 10.103, 1.147], [11.147, 7.362, 8.061], [10.509, 7.016, 3.459], [2.053, 5.848, 9.463], [0.445, 2.07, 5.844], [9.888, 2.073, 3.341], [4.531, 9.812, 6.037], [3.073, 9.063, 8.964], [1.519, 8.574, 11.221], [1.852, 3.671, 4.24], [2.797, 1.262, 3.092], [9.363, 4.812, 1.04], [0.422, 9.491, 2.752], [10.441, 10.79, 7.131], [5.301, 11.02, 3.18], [1.937, 0.162, 10.247], [5.898, 10.404, 8.114], [1.134, 9.442, 6.723], [6.828, 3.628, 1.643], [10.44, 1.064, 10.981], [8.07, 5.424, 3.748], [5.402, 8.737, 1.62], [7.348, 8.974, 10.211], [4.653, 3.42, 3.414], [1.419, 5.628, 6.373], [4.57, 1.26, 5.386], [3.356, 3.542, 10.643], [5.82, 5.007, 10.792], [7.98, 8.331, 3.279], [0.498, 0.869, 2.192], [4.496, 5.271, 8.36], [11.192, 4.233, 8.147], [8.313, 1.486, 1.361], [7.747, 3.104, 10.635], [7.349, 6.671, 1.002], [6.325, 1.568, 7.416], [2.934, 9.487, 3.744], [9.047, 1.778, 5.923], [3.565, 6.563, 0.047], [9.458, 6.943, 5.941], [9.208, 2.301, 8.417], [3.176, 7.787, 6.411], [6.37, 6.659, 6.71], [0.991, 3.304, 1.565], [10.83, 4.615, 3.267], [8.201, 0.254, 9.323], [4.69, 10.24, 10.677], [0.243, 1.399, 8.205], [4.086, 4.71, 5.9], [3.028, 6.58, 4.016], [9.193, 10.921, 3.361], [3.07, 10.613, 1.276], [10.001, 9.118, 4.972], [11.145, 6.301, 10.959], [6.546, 4.131, 5.371], [9.966, 4.198, 5.773], [1.344, 6.163, 1.64], [1.093, 11.221, 4.721], [5.615, 7.985, 4.27], [7.201, 11.014, 5.413], [6.075, 1.442, 10.09], [4.948, 1.543, 1.409]], "Ta": [[9.943, 0.603, 1.515], [7.327, 2.333, 8.85], [2.745, 9.909, 10.683], [10.475, 2.879, 7.038], [5.74, 4.98, 6.901], [3.794, 8.154, 4.68], [10.732, 6.007, 1.601], [9.907, 8.975, 2.906], [0.903, 0.255, 6.59], [7.731, 5.011, 11.265], [4.589, 1.511, 3.5], [5.668, 0.09, 6.415], [10.16, 0.365, 9.219], [6.389, 4.188, 3.442], [6.522, 10.53, 9.932], [10.482, 8.74, 6.777], [9.667, 5.656, 4.612], [0.474, 2.89, 3.229], [8.453, 1.148, 4.336], [4.076, 5.157, 10.176], [6.487, 7.48, 2.429]], "Ti": [[1.708, 6.756, 11.234], [2.599, 5.122, 5.078], [2.96, 9.449, 7.249], [1.717, 10.742, 3.11], [0.848, 5.803, 8.085], [6.702, 1.924, 0.625], [5.088, 10.577, 1.424]]}}, "structure_relaxed_by_dft": {"cubic_cell_side_angstrom": 11.214, "positions_angstrom": {"La": [[2.475, 1.905, 0.407], [9.382, 7.88, 10.209], [7.41, 8.468, 5.678]], "O": [[6.784, 4.003, 8.141], [8.495, 5.724, 9.772], [5.654, 5.803, 2.76], [8.781, 8.812, 7.589], [6.6, 11.045, 0.583], [9.914, 7.573, 1.367], [10.532, 9.843, 9.55], [6.82, 2.094, 3.764], [2.715, 0.034, 7.181], [9.555, 9.956, 1.132], [11.046, 7.307, 8.121], [10.529, 6.937, 3.49], [2.082, 5.866, 9.404], [0.494, 2.058, 5.799], [9.89, 2.037, 3.323], [4.502, 9.7, 5.9], [2.981, 8.927, 8.964], [1.398, 8.532, 0.001], [1.879, 3.671, 4.256], [2.625, 1.465, 3.02], [9.324, 4.717, 1.102], [0.46, 9.433, 2.673], [10.407, 10.701, 7.085], [5.158, 11.032, 3.152], [1.825, 0.158, 10.162], [5.683, 10.38, 8.037], [1.157, 9.345, 6.702], [6.803, 3.6, 1.617], [10.275, 1.019, 10.883], [8.067, 5.391, 3.727], [5.361, 8.717, 1.548], [7.203, 8.886, 10.068], [4.608, 3.519, 3.418], [1.302, 5.656, 6.315], [4.421, 1.306, 5.3], [3.343, 3.611, 10.491], [5.83, 4.982, 10.773], [7.97, 8.273, 3.207], [0.481, 0.818, 2.114], [4.584, 5.592, 8.372], [0.002, 4.148, 8.164], [8.207, 1.434, 1.477], [7.741, 3.021, 10.573], [7.418, 6.701, 0.881], [6.273, 1.577, 7.303], [2.906, 9.342, 3.66], [9.03, 1.705, 5.861], [3.587, 6.667, 0.067], [9.474, 6.898, 5.956], [9.149, 2.267, 8.358], [3.211, 7.675, 6.406], [6.333, 6.688, 6.561], [0.945, 3.311, 1.543], [10.827, 4.526, 3.356], [8.076, 0.234, 9.2], [4.569, 10.231, 10.609], [0.272, 1.348, 8.164], [3.995, 4.567, 6.075], [3.119, 6.459, 4.038], [9.148, 10.812, 3.347], [2.984, 10.6, 1.296], [9.991, 9.046, 4.936], [11.138, 6.12, 10.941], [6.492, 4.164, 5.354], [9.824, 4.163, 5.856], [1.434, 6.123, 1.698], [1.164, 11.15, 4.666], [5.62, 7.947, 4.146], [7.078, 10.981, 5.332], [5.977, 1.458, 10.0], [4.865, 1.605, 1.376]], "Ta": [[9.853, 0.54, 1.49], [7.254, 2.303, 8.769], [2.639, 9.838, 10.635], [10.454, 2.837, 7.034], [5.698, 5.021, 6.889], [3.824, 8.094, 4.65], [10.757, 5.852, 1.676], [9.88, 8.861, 2.91], [0.959, 0.231, 6.536], [7.75, 4.93, 11.205], [4.457, 1.632, 3.423], [5.522, 0.134, 6.321], [10.056, 0.302, 9.105], [6.413, 4.178, 3.432], [6.397, 10.465, 9.829], [10.417, 8.629, 6.775], [9.665, 5.587, 4.633], [0.59, 2.736, 3.221], [8.392, 1.14, 4.274], [4.106, 5.259, 10.136], [6.478, 7.444, 2.318]], "Ti": [[1.701, 6.729, 11.21], [2.587, 5.081, 5.13], [2.977, 9.307, 7.238], [1.737, 10.639, 3.016], [0.843, 5.769, 8.077], [6.657, 1.914, 0.62], [5.015, 10.529, 1.416]]}}, "run_times": ["melt and quench on the learned potential PET-MAD-S 1.6 (with VASP's single points, to correct its pressure), 6 runs (98 to 102 atoms): 5,262 to 11,836 s each on 4 vCPUs (AMD EPYC, Intel Xeon).", "r²SCAN+rVV10 relaxation in VASP, 6 runs (98 to 102 atoms): 1,604 to 4,037 s each on 16 vCPUs (AMD EPYC, Intel Xeon).", "r²SCAN response to a field in VASP, 4 runs (98 to 102 atoms): 1,751 to 2,999 s each on 16 vCPUs (AMD EPYC, Intel Xeon).", "r²SCAN+rVV10 force constants in VASP, 4 runs (98 to 102 atoms): 738 to 979 s each on 16 vCPUs (AMD EPYC, Intel Xeon).", "r²SCAN+rVV10 elastic constants in VASP, 6 runs (98 to 102 atoms): 1,182 to 2,652 s each on 16 vCPUs (AMD EPYC, Intel Xeon).", "HSE06 levels in VASP, 4 runs (98 to 102 atoms): 205 to 735 s each on 16 vCPUs (AMD EPYC).", "r²SCAN optical spectrum in VASP, 4 runs (98 to 102 atoms): 983 to 1,185 s each on 16 vCPUs (AMD EPYC)."]}